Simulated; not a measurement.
{"material": "amorphous SiO₂/largely crystalline HfO₂ with an oxide layer of 50% Ca and 50% Sm", "family": "dipole layers between amorphous silica and largely crystalline hafnia", "design": {"dopant": "Sm", "codopant": "Ca", "share": 50}, "added_cations_1e14_per_cm2": {"Ca": 3.63, "Sm": 3.63}, "method": "Learned potentials made this structure. NEP89 quenched the two films, and PET-MAD relaxed them, and then, with every mass set to 25 u, melted the middle of the stack at 5000 K, held it at 3200 K for 4.5 ps, cooled it to 1400 K in 9 ps and then to 100 K, and relaxed it. r²SCAN in our DFT code at 500 eV (PAW, Γ point, dipole correction) then relaxed it for up to 12 steps, towards 0.12 eV/Å. Atoms tagged 0 stayed where the potentials put them, and those tagged 2 moved as one body. The undoped stacks' and crystalline oxides' values were calculated beforehand in our DFT code, with the same PAW files. A threshold shift is the vacuum step of a blank, which is the same stack with a layer of HfO₂, less this stack's. The learned potential is poor for open 4f shells, so it melted Y in place of Sm, and only the DFT relaxation tells the two apart. There Sm is trivalent, with its 4f electrons held in the core, so their levels are left out of the gap.", "check_against_measurements": "This method missed its check: for six elements, differences between mean shifts were 0.32 V off, where 0.25 was allowed and predicting no change gives 0.44. That supports a large change's direction, and not its size. The other quantities are unchecked. No measured shift was compared for Ca. No measured shift was compared for Sm.", "limits": "There is no silicon channel, gate metal or fixed charge, and the layer was put at the interface by hand. The potentials have no explicit long-range electrostatics. PET-MAD's energies favour large dipoles more than r²SCAN's do, so it probably exaggerates differences between layers. The slab's free faces can set its gap. The melt's height is fixed by an assumed volume for each oxide, which the added thickness mostly repeats.", "note": "This is one small glass. Its step scatters from glass to glass by 0.6 to 1.2 V, depending on the layer, so only the mean of many is a prediction. A state's shares are as our DFT code divides it among the atoms, and another division would give other shares.", "caution": "Some of these results are doubtful; see the notes after them.", "zero_of_the_shifts": "The blank only adds HfO₂ to HfO₂, which should shift nothing, yet its vacuum step lies 0.26 ± 0.05 V from that of the stack with no layer, for an unknown cause. So the zero of these shifts is unsure by about that much, and those from the blank were mostly more negative than the measured ones.", "threshold_shift_of_all_cells_V": {"mean": -0.645, "standard_error": 0.078, "cells": 128, "mean_from_the_stack_with_no_layer": -0.38}, "r2SCAN": {"vacuum_step_hafnia_less_silica_eV": -0.614, "slab_gap_eV": 4.441, "highest_filled_state_shares": {"Si": 0.0, "O": 0.94, "Hf": 0.03, "Ca": 0.0, "Sm": 0.02}, "lowest_empty_state_shares": {"Si": 0.0, "O": 0.41, "Hf": 0.58, "Ca": 0.0, "Sm": 0.0}, "threshold_shift_V": -0.895, "largest_force_left_eV_per_angstrom": 0.074, "dopants": {"Ca": {"effective_coordination_number": 5.25, "oxygen_bond_angstrom": 2.354, "share_of_its_oxygens_on_Si": 0.42, "share_of_its_oxygens_on_Hf": 0.63}, "Sm": {"effective_coordination_number": 5.39, "oxygen_bond_angstrom": 2.336, "share_of_its_oxygens_on_Si": 0.21, "share_of_its_oxygens_on_Hf": 0.84}}, "Si_O_Si_bridges": 44, "oxygens_on_one_Si": 8, "O_O_bonds": 0}, "structure_from_the_learned_potentials": {"cell_angstrom": [10.5, 10.5, 29.0], "elements": "Si O O O O O O Si O Si O O Si O Si Si O O O O O O O Si O Si Si Si O Si O O Si O Si O O O Si Si O O O O O O Si Si O O O O O O Si Si O O O O O Si Si O O O O Si O Si O Si O Hf Hf O Hf Hf Hf O O Hf Hf O O Hf Hf O Hf O O O O O O O Hf O Hf Hf O O O Hf O O O O O O Hf O O Hf O O O Hf O O O Hf O O O Hf O Hf O O O O O O O Hf Hf O Hf Hf O O O O O Ca O Ca O Sm O Sm Ca Ca O O O Sm O O Sm O", "tags": "000101010101000101100110101010011100000101101001111000110010110010111110122221212221221211212122211112212211221111111222222112211121212112212111111111111111111111", "positions_angstrom": [[4.192, 7.309, 6.267], [10.113, 2.678, 6.943], [5.676, 0.878, 5.145], [3.731, 3.404, 10.093], [7.445, 2.252, 6.65], [2.491, 9.511, 10.801], [2.158, 2.069, 6.421], [3.872, 8.893, 11.43], [2.629, 6.923, 6.039], [2.263, 2.029, 12.605], [1.363, 6.406, 8.367], [4.712, 5.9, 9.7], [7.486, 5.762, 8.601], [6.693, 7.176, 8.488], [5.198, 10.013, 5.964], [8.863, 0.227, 9.753], [8.448, 8.192, 6.4], [7.587, 5.182, 10.077], [5.955, 6.963, 12.509], [10.499, 6.681, 6.0], [5.989, 3.708, 5.277], [2.212, 5.535, 10.635], [8.534, 6.705, 12.065], [3.377, 1.341, 7.217], [9.307, 0.371, 13.636], [1.363, 6.176, 6.74], [0.335, 10.252, 13.701], [5.959, 2.256, 6.027], [4.592, 9.779, 12.524], [1.162, 3.162, 7.103], [6.44, 9.789, 6.985], [4.085, 6.272, 14.454], [0.931, 6.236, 9.916], [10.432, 10.3, 10.061], [8.837, 1.728, 7.248], [5.156, 6.067, 5.907], [8.263, 9.516, 8.803], [6.666, 4.734, 7.647], [5.213, 7.354, 9.105], [8.67, 5.275, 11.268], [4.788, 8.552, 5.361], [6.795, 0.909, 13.612], [0.617, 7.737, 10.388], [4.737, 2.256, 7.127], [8.131, 0.421, 11.202], [1.644, 3.34, 8.659], [6.424, 5.077, 6.053], [7.926, 0.037, 12.79], [0.858, 9.494, 15.018], [1.385, 0.988, 13.52], [3.823, 1.729, 12.918], [8.926, 6.031, 7.918], [8.643, 1.626, 8.855], [3.774, 10.405, 6.633], [3.737, 4.955, 10.578], [4.48, 6.482, 12.912], [4.245, 7.67, 7.864], [7.83, 5.786, 5.552], [4.917, 8.474, 10.234], [1.404, 4.589, 6.416], [8.653, 4.103, 12.324], [7.425, 7.394, 13.049], [8.938, 6.659, 6.407], [8.978, 0.225, 6.635], [2.034, 3.52, 13.091], [2.813, 1.052, 8.714], [10.188, 5.36, 10.549], [2.514, 2.382, 9.658], [1.832, 1.869, 11.027], [0.884, 9.244, 10.873], [3.391, 7.532, 12.268], [8.029, 9.513, 7.193], [6.192, 7.284, 17.155], [9.663, 1.54, 23.428], [4.416, 9.374, 22.327], [0.917, 7.935, 23.852], [6.164, 1.538, 23.429], [10.42, 4.528, 16.121], [9.663, 6.79, 23.427], [2.347, 7.459, 17.154], [2.665, 8.257, 22.035], [7.913, 9.376, 22.331], [2.665, 6.786, 23.424], [2.95, 1.906, 18.552], [0.911, 5.494, 23.794], [0.914, 4.123, 22.326], [6.106, 5.682, 19.667], [7.909, 5.496, 23.801], [9.681, 0.232, 19.751], [7.518, 6.986, 14.578], [7.915, 2.689, 23.854], [7.879, 2.298, 16.519], [6.165, 3.009, 22.039], [4.416, 10.037, 20.075], [7.916, 7.938, 23.855], [4.414, 7.935, 23.853], [7.913, 4.126, 22.329], [4.139, 1.831, 15.538], [6.72, 5.744, 15.938], [6.312, 0.438, 19.656], [6.27, 4.667, 17.887], [2.664, 3.006, 22.034], [4.412, 2.686, 23.853], [2.842, 5.754, 19.735], [7.91, 0.247, 23.803], [9.652, 0.287, 21.844], [9.825, 9.598, 18.098], [6.242, 9.811, 18.055], [0.917, 2.685, 23.852], [2.66, 0.282, 21.842], [9.648, 5.662, 19.636], [7.927, 9.591, 20.186], [4.453, 4.48, 20.244], [2.554, 0.357, 19.713], [2.644, 4.608, 18.154], [9.826, 6.928, 17.982], [9.812, 4.093, 18.269], [0.915, 9.373, 22.326], [9.663, 8.261, 22.04], [6.16, 0.286, 21.843], [0.911, 0.244, 23.796], [4.414, 4.124, 22.326], [2.661, 5.532, 21.842], [3.938, 9.498, 15.401], [9.976, 3.48, 14.585], [6.165, 6.787, 23.428], [6.158, 5.535, 21.841], [7.727, 3.117, 18.244], [0.946, 9.498, 20.197], [1.09, 6.859, 19.795], [4.415, 0.244, 23.799], [6.094, 4.199, 14.856], [6.165, 8.26, 22.04], [0.727, 1.528, 19.722], [9.652, 5.536, 21.842], [4.771, 0.428, 14.184], [1.286, 3.151, 18.633], [9.664, 3.011, 22.04], [2.664, 1.537, 23.426], [0.898, 8.239, 18.364], [4.414, 5.493, 23.798], [1.053, 2.88, 16.681], [4.445, 6.954, 19.343], [8.264, 1.545, 19.414], [7.815, 6.804, 19.674], [4.004, 3.762, 14.17], [7.589, 8.983, 12.875], [4.469, 3.15, 17.532], [4.282, 5.037, 12.126], [2.251, 7.632, 15.046], [0.893, 5.878, 14.996], [7.934, 8.326, 18.152], [0.329, 4.788, 13.014], [2.138, 0.808, 16.193], [5.943, 2.167, 18.815], [7.885, 4.35, 20.132], [8.45, 4.962, 16.198], [4.433, 8.602, 17.63], [0.94, 4.394, 20.246], [0.448, 9.238, 12.438], [7.913, 2.943, 14.488], [2.389, 9.801, 18.039]]}, "structure_after_r2SCAN": {"cell_angstrom": [10.5, 10.5, 29.0], "elements": "Si O O O O O O Si O Si O O Si O Si Si O O O O O O O Si O Si Si Si O Si O O Si O Si O O O Si Si O O O O O O Si Si O O O O O O Si Si O O O O O Si Si O O O O Si O Si O Si O Hf Hf O Hf Hf Hf O O Hf Hf O O Hf Hf O Hf O O O O O O O Hf O Hf Hf O O O Hf O O O O O O Hf O O Hf O O O Hf O O O Hf O O O Hf O Hf O O O O O O O Hf Hf O Hf Hf O O O O O Ca O Ca O Sm O Sm Ca Ca O O O Sm O O Sm O", "tags": "000101010101000101100110101010011100000101101001111000110010110010111110122221212221221211212122211112212211221111111222222112211121212112212111111111111111111111", "positions_angstrom": [[4.192, 7.309, 6.267], [10.113, 2.678, 6.943], [5.676, 0.878, 5.145], [3.75, 3.442, 10.079], [7.445, 2.252, 6.65], [2.601, 9.549, 10.684], [2.158, 2.069, 6.421], [3.986, 9.005, 11.354], [2.629, 6.923, 6.039], [2.449, 2.193, 12.56], [1.363, 6.406, 8.367], [4.73, 5.902, 9.658], [7.486, 5.762, 8.601], [6.693, 7.176, 8.488], [5.198, 10.013, 5.964], [8.943, 0.22, 9.707], [8.448, 8.192, 6.4], [7.643, 5.151, 10.061], [6.153, 7.14, 12.379], [10.499, 6.681, 6.0], [5.989, 3.708, 5.277], [2.287, 5.614, 10.678], [8.667, 6.905, 11.767], [3.377, 1.341, 7.217], [9.538, 0.54, 13.608], [1.363, 6.176, 6.74], [0.576, 10.43, 13.677], [5.959, 2.256, 6.027], [4.725, 9.98, 12.34], [1.162, 3.162, 7.103], [6.44, 9.789, 6.985], [4.436, 6.387, 14.38], [1.012, 6.294, 9.922], [10.528, 10.305, 9.925], [8.837, 1.728, 7.248], [5.156, 6.067, 5.907], [8.263, 9.516, 8.803], [6.666, 4.734, 7.647], [5.213, 7.354, 9.105], [8.776, 5.375, 11.191], [4.788, 8.552, 5.361], [7.039, 1.038, 13.526], [0.711, 7.783, 10.429], [4.737, 2.256, 7.127], [8.308, 0.423, 11.187], [1.644, 3.34, 8.659], [6.424, 5.077, 6.053], [8.172, 0.124, 12.782], [1.102, 9.654, 14.972], [1.622, 1.174, 13.543], [4.019, 1.921, 12.815], [8.926, 6.031, 7.918], [8.643, 1.626, 8.855], [3.774, 10.405, 6.633], [3.793, 4.982, 10.594], [4.713, 6.606, 12.826], [4.245, 7.67, 7.864], [7.83, 5.786, 5.552], [5.005, 8.523, 10.177], [1.404, 4.589, 6.416], [8.784, 4.318, 12.357], [7.654, 7.485, 12.897], [8.938, 6.659, 6.407], [8.978, 0.225, 6.635], [2.26, 3.712, 12.954], [2.813, 1.052, 8.714], [10.278, 5.378, 10.467], [2.542, 2.401, 9.648], [1.895, 1.9, 11.035], [0.999, 9.323, 10.809], [3.576, 7.664, 12.269], [8.029, 9.513, 7.193], [6.819, 7.589, 16.932], [10.4, 1.887, 23.288], [5.152, 9.72, 22.187], [1.653, 8.281, 23.712], [6.9, 1.885, 23.289], [10.866, 4.659, 15.976], [10.4, 7.136, 23.287], [2.961, 7.698, 17.115], [3.402, 8.604, 21.895], [8.649, 9.723, 22.19], [3.401, 7.133, 23.284], [3.633, 2.212, 18.378], [1.647, 5.841, 23.654], [1.651, 4.47, 22.186], [6.787, 6.025, 19.587], [8.646, 5.843, 23.661], [10.386, 0.588, 19.619], [7.9, 6.851, 14.321], [8.652, 3.035, 23.714], [8.519, 2.466, 16.502], [6.901, 3.356, 21.899], [5.123, 10.347, 19.892], [8.652, 8.285, 23.715], [5.15, 8.282, 23.713], [8.649, 4.473, 22.188], [4.521, 1.97, 15.396], [7.153, 5.896, 15.916], [7.031, 0.759, 19.513], [6.862, 4.97, 17.854], [3.401, 3.353, 21.894], [5.148, 3.032, 23.713], [3.542, 6.053, 19.586], [8.646, 0.594, 23.663], [10.389, 0.634, 21.703], [10.578, 9.972, 17.957], [6.944, 10.194, 17.871], [1.653, 3.032, 23.712], [3.396, 0.629, 21.702], [10.353, 5.978, 19.502], [8.654, 9.919, 20.028], [5.149, 4.815, 20.129], [3.254, 0.698, 19.575], [3.392, 4.897, 17.991], [10.56, 7.227, 17.857], [10.506, 4.394, 18.144], [1.651, 9.72, 22.186], [10.399, 8.608, 21.899], [6.896, 0.633, 21.703], [1.647, 0.591, 23.656], [5.15, 4.471, 22.186], [3.397, 5.879, 21.701], [4.305, 9.68, 15.217], [10.34, 3.63, 14.458], [6.901, 7.133, 23.288], [6.895, 5.882, 21.701], [8.381, 3.45, 18.154], [1.655, 9.844, 20.08], [1.785, 7.18, 19.733], [5.151, 0.59, 23.658], [6.297, 4.281, 15.102], [6.902, 8.606, 21.899], [1.438, 1.87, 19.557], [10.388, 5.883, 21.702], [5.038, 0.604, 14.006], [2.005, 3.484, 18.456], [10.4, 3.358, 21.899], [3.401, 1.884, 23.286], [1.577, 8.553, 18.313], [5.15, 5.84, 23.657], [1.679, 3.16, 16.5], [5.148, 7.274, 19.233], [8.959, 1.892, 19.309], [8.519, 7.12, 19.496], [4.19, 3.939, 14.197], [7.83, 9.082, 12.982], [5.184, 3.365, 17.295], [4.468, 5.147, 12.081], [2.642, 7.836, 14.966], [1.26, 6.028, 14.848], [8.651, 8.661, 17.904], [0.554, 4.998, 12.893], [2.542, 1.014, 16.119], [6.618, 2.49, 18.717], [8.61, 4.68, 20.004], [8.898, 5.126, 16.2], [5.071, 8.943, 17.524], [1.69, 4.706, 20.083], [0.634, 9.448, 12.38], [8.218, 3.057, 14.437], [3.02, 10.122, 17.917]]}, "notes_on_the_results": {"known_limit": "Where our DFT code holds a lanthanide's 4f shell in the core, it uses pslibrary's PAW files with an added f projector. That projector was set by agreement with VASP, so a repeat in VASP isn't wholly independent. "}, "run_times": ["melt and quench of 2 cells with the learned potential PET-MAD, 64 runs (162 atoms): 2,143 to 5,808 s each on 4 vCPUs (AMD EPYC, Intel Xeon).", "r²SCAN relaxation in our DFT code, 128 runs (162 atoms): 126 to 911 s each on 16 vCPUs (AMD EPYC, Intel Xeon).", "HSE06 single point in our DFT code, 4 runs (162 atoms): 661 to 1,191 s each on 16 vCPUs (AMD EPYC, Intel Xeon)."]}